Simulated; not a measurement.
{"formula": "FeZrTaO6", "space_group": "P4_2nm", "property": "magnetic ordering temperature, exchange couplings and magnons", "method": {"name": "r²SCAN+U (U = 2.5 eV on Fe) fit to collinear orders' energies, with a classical Monte Carlo", "program": "The DFT code and UppASD 6.0.2", "known_error": "On oxides and fluorides with a U it was mostly too low, and came within a quarter of the measured ordering temperature for 7 of 9 in our first test but only 1 of 11 in a second, where it gave 0.1 to 2 times the measured one, and it was far too high for a ferromagnetic iodide."}, "notes": ["These values belong to the calculated collinear order, which may well not be the real one, and another order would have others.", "The couplings are from the energies of collinear orders, with the relaxed crystal held. 14 runs were made, in cells of up to 36 atoms. The k-meshes have 24 to 75 points.", "The model leaves out anisotropy, which can hold a collinear order against a small gain.", "The Curie–Weiss temperature is much rougher than an ordering temperature, and can have the wrong sign where couplings compete.", "A coupling's neighbours are the number of such pairs that an atom of its first site has, on average.", "With the same couplings, quantum spins S would have mean-field and Curie–Weiss temperatures (S + 1)/S times as large as these classical ones.", "With a U the couplings and magnons may still be too strong. Classical spins order too low, which can hide that in the temperature.", "The values leave out spin–orbit coupling.", "The remaining notes are on the crystal's structure and ground state.", "In our tests on oxides, the gap in r²SCAN with a U missed measured ones by 0.5 eV on average, and was about as often too wide as too narrow.", "r²SCAN+U can choose the wrong magnetic order, or give one to a crystal that really has none."], "caution": "Some of these results are doubtful; see the notes after them.", "structure": {"cell": {"a": 4.749, "c": 9.354}, "sites": [["Fe", "2a", 0, 0, 0], ["Zr", "2a", 0, 0, 0.3316], ["Ta", "2a", 0, 0, 0.666], ["O", "4c", 0.1894, 0.1894, 0.8307], ["O", "4c", 0.1964, 0.1964, 0.5092], ["O", "4c", 0.2026, 0.2026, 0.1631]], "relaxed_in": "r²SCAN+U (U = 2.5 eV on Fe)", "starting_structure": "a calculated one from the Alexandria database"}, "values": {"neel_temperature_K": null, "mean_field_temperature_K": null, "curie_weiss_temperature_K": -24, "model_keeps_the_order": false, "magnon_bandwidth_meV": null, "mean_spins_with_what_they_induce_μB": {"Fe": 5.0}, "chief_couplings": [{"pair": "Fe–Fe", "distance_Å": 4.75, "neighbours": 4, "spins": "half opposed", "J_meV": -0.13}, {"pair": "Fe–Fe", "distance_Å": 5.76, "neighbours": 4, "spins": "half opposed", "J_meV": 0.13}, {"pair": "Fe–Fe", "distance_Å": 5.76, "neighbours": 4, "spins": "half opposed", "J_meV": -0.01}, {"pair": "Fe–Fe", "distance_Å": 6.72, "neighbours": 2, "spins": "opposed", "J_meV": -3.04}, {"pair": "Fe–Fe", "distance_Å": 9.35, "neighbours": 2, "spins": "parallel", "J_meV": -0.03}]}, "ground_state": {"method": "r²SCAN+U", "program": "dft", "energy_above_hull_meV_per_atom": 41, "magnetic_order": "antiferromagnetic"}, "notes_on_the_results": {"notes": ["They are fitted to E = −Σ J e·e over pairs of unit vectors, so a positive J favours parallel spins. There are 5 couplings, out to 9.4 Å, which take in those of longer bonds. The fit has no separate term for 3 bonds within that reach, the shortest at 6.72 Å, so their couplings are either missing or taken in by others. The fit misses the energies by 0.00 meV per spin, where those energies span 6.6 meV per spin.", "All of one atom's couplings add up to: Fe +6.02 meV. In such a sum each counts as positive where it favours this order. In the model, parallel spins lie 6.1 meV per spin above this order, with the structure held.", "Cooled in UppASD, the model ends in a spiral or canted state, 0.06 meV per spin below this order. That gain is 2.1% of the cooled state's energy. In that state the Fe–Fe pairs at 4.75 Å that are opposed in this order have a mean cosine of +0.17, and the Fe–Fe pairs at 4.75 Å that are parallel in this order have a mean cosine of −0.17.", "In a classical Monte Carlo (UppASD) the cooled state orders at 2.9 K, against 24 K in mean field. Since that state isn't the collinear order that was calculated, neither of its temperatures is given as a value. In one direction its order has next to no stiffness, since its layers or chains are hardly coupled or since couplings cancel, and a lone layer or chain of such spins never quite orders. So the Monte Carlo's figure is only an estimate: the temperature at which the order spreads across the finite sample that was simulated, or across one of its layers. Whether and where the real crystal orders would depend on its anisotropy and on quantum fluctuations, which are left out."]}, "run_times": {"this_property": ["r²SCAN+U single point, 5 runs (36 atoms, spin-polarised): from 12 s (32 k-points) to 38 s (36 k-points) on 16 vCPUs, summing to 2.0 min.", "r²SCAN+U single point, 9 runs (spin-polarised): from 27 s (18 atoms, 75 k-points) to 68 s (36 atoms, 32 k-points) on 4 vCPUs (Intel Xeon), summing to 8.2 min.", "UppASD, classical Heisenberg Monte Carlo temperature scan with the model's ground state (4 spins and 32 couplings per cell, supercells of some thousands of spins): 2.1 min on 16 vCPUs (AMD EPYC).", "Together these used 98 vCPU-minutes."]}}